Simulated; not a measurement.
{"property": "adsorption energy", "adsorbate": "tBuNH2", "adsorbate_name": "tert-butylamine", "adsorbate_formula": "C4H11N", "surface": "bare α-Al₂O₃(0001)", "series": ["Adsorption of ammonia and the primary amines, RNH2, on bare α-Al₂O₃(0001), changing the group R", "Adsorption of tBuNH2 on bare oxides, changing the oxide", "Adsorption of tBuNH2 on α-Al₂O₃(0001), changing how the surface is ended"], "definition": "The energy of the slab with one adsorbate, less those of the relaxed clean slab and the free adsorbate, so that a negative one means binding. It has no zero-point, thermal or spin–orbit term.", "method": "Plane-wave PAW DFT, with a dipole correction and Gaussian smearing of 0.01 eV, extrapolated to none. r²SCAN+rVV10 relaxed the slabs at a cutoff of 570 eV with the Γ point. rev-vdW-DF2, RPBE-D3, HSE06-D3 and ωB97M-V are self-consistent single points on those structures, at 510 eV (570 for ωB97M-V). D3 is the dftd3 library's, with zero damping for RPBE and Becke–Johnson damping for HSE06. The free adsorbate is in a box, at Γ, relaxed from a conformer that the learned potential OrbMol chose. The DFT code's cutoffs are the middle of a smooth edge, and its single points have its search for lower electronic states. The slab's runs have no spin, and that with the adsorbate was tested for a magnetic state.", "slab": "The slab was cut from the bulk crystal, with 4 Al–O₃–Al layers, of which the lowest is held. Its back is bare and relaxed. Its cell has 56 Al and 84 O, and one adsorbate on one side, which is 0.73 per nm².", "search": "The learned potential PET-MAD with D3 and another learned potential proposed poses from 240 starts and 48 further moves. DFT took a few steps in 5 trials, and went on to relax 3. The search was for the whole molecule, and didn't look for its reactions, whose products may lie much lower. Starts were put in contact, so a barrier may lie between the gas and a structure here.", "known_errors": "Against 25 measured energies of small molecules on bare MgO, TiO₂ and ZnO, r²SCAN+rVV10 passed our check. It missed them by 0.12 eV on average (20% of their mean), always binding too strongly, and changes between like cases by 0.08 eV (23%). The other methods' errors in the energies were 9% in rev-vdW-DF2, 17% in RPBE-D3, 24% in HSE06-D3 and 19% in ωB97M-V. In 76 adsorptions of molecules on silicon and, less often, its oxide and nitride, mostly weak ones, the mean differences from our values corrected to CCSD(T) were 8% (0.05 eV) for r²SCAN+rVV10, 10% for rev-vdW-DF2, 12% for ωB97M-V, 15% for RPBE-D3 and 17% for HSE06-D3. In 70 random cases, two searches that were at least as thorough as this one differed by over 0.05 eV in five (by up to 1.2 eV, or about 50%), and in a sixth only one of them found a minimum with the molecule whole. So a lower structure is missed in a few per cent or more. In 25 cases, 1.3 to 2 times the area moved the energy by 0.02 eV on average (1%), and 0.19 at most. In 27 cases on nine crystalline faces, a slab half as thick again moved it by 0.01 eV on average (1%) and 0.08 at most, but on rutile TiO₂(110) the thickness moved it by up to 0.3 eV (12%).", "adsorption_energy_eV": {"r²SCAN+rVV10": -2.23, "rev-vdW-DF2": -2.05, "RPBE-D3": -2.06, "HSE06-D3": -2.33, "ωB97M-V": -2.24}, "agreement": "The 5 functionals agree on the sign. They span 0.28 eV, or 13% of r²SCAN+rVV10's value.", "log10_of_the_desorption_rate_per_s": {"about": "Only an estimate, which takes the binding energy for the barrier. Its prefactor of 1e16 per second is assumed, and could be off by two or three powers of ten. Each 0.1 eV of error in the energy is about another, and r²SCAN+rVV10 mostly binds too strongly, so the true rate is probably higher, and may lie outside the range. A reaction may come first.", "150 °C": {"r²SCAN+rVV10": -11, "range_over_the_functionals": [-12, -8]}, "300 °C": {"r²SCAN+rVV10": -4, "range_over_the_functionals": [-4, -2]}}, "in_r²SCAN+rVV10": {"geometry": {"about": "A bond here is a distance within 0.4 Å of the sum of two covalent radii, or 0.3 Å with H.", "binding": "Its N is bonded to 1 Al of the surface.", "bonds_to_the_surface": {"adsorbate N (which had bonds to 1 C and 2 H) to surface Al (which had bonds to 3 O)": {"ang": [1.97], "bond_index_ICOBI": [0.44]}}, "height_of_its_lowest_N_over_the_outermost_Al_and_O_ang": 2.38, "its_most_changed_bonds_free_and_adsorbed_ang": {"C–N": [[1.473, 1.507]]}, "angles_free_and_adsorbed_deg": {"at its bonded N": [[106.1, 109.6, 109.6], [105.1, 109.0, 109.2]]}, "largest_move_in_the_slab_but_for_H_ang": {"Al": 0.32}, "shortest_distance_to_its_periodic_images_ang": 8.42}, "parts_of_the_energy_eV": {"straining_the_slab": 0.35, "straining_the_adsorbate": 0.05, "joining_the_two_in_those_shapes": -2.63}, "rVV10's_term_within_the_whole_eV": -0.33, "bader_charges_e": {"net_on_the_adsorbate's_atoms": 0.03, "at_its_closest_bonds_before_and_after": {"adsorbate N (which had bonds to 1 C and 2 H)": [-1.03, -1.22], "surface Al (which had bonds to 3 O)": [2.55, 2.57]}}, "dipole_of_the_free_adsorbate_debye": 1.21, "shift_of_the_vacuum_level_on_adsorption_eV": -0.79, "structure": {"about": "In Å, from the slab's nearest atom, with z along the outward normal.", "cell_ang": [[12.576, 0.0, 0.0], [-6.288, 10.891, 0.0], [0.0, 0.0, 28.0]], "adsorbate": ["C 1.70 -1.42 2.63", "C 0.31 -0.87 2.93", "C -0.75 -1.94 2.75", "C 0.26 -0.29 4.34", "N 0.02 0.24 1.95", "H 1.75 -1.85 1.63", "H 2.46 -0.62 2.69", "H 1.96 -2.18 3.36", "H -0.59 -2.75 3.47", "H -1.75 -1.54 2.91", "H -0.71 -2.37 1.74", "H 1.00 0.50 4.47", "H 0.46 -1.07 5.08", "H -0.73 0.13 4.56", "H -0.89 0.65 2.18", "H 0.70 0.99 2.09"], "nearest_atoms_of_the_slab": ["Al 0.00 0.00 0.00", "O 1.54 -0.58 -0.49", "O 0.62 -3.00 -0.45", "O 3.18 -2.62 -0.45", "O -1.28 -1.05 -0.48", "O -0.27 1.63 -0.49", "O -2.01 -3.69 -0.46", "Al -0.89 -2.56 -1.33", "O 2.29 2.04 -0.44", "Al 1.78 -2.05 -1.61", "O -2.91 0.97 -0.44", "Al 4.49 -1.55 -0.37", "Al 0.89 -4.67 -0.39", "Al -3.59 -3.11 -0.37", "O 4.20 0.11 -0.46", "Al -1.78 2.06 -1.32", "Al 2.67 0.52 -1.32"]}}, "orbital_levels_from_the_vacuum_eV": {"about": "A thin slab's edges differ from a thick crystal's, and may be those of either face. An empty level within 1.2 eV of the vacuum is left out.", "r²SCAN+rVV10": {"clean_slab_over_the_whole_zone": {"highest_filled": -6.63, "lowest_empty": -1.29}, "free_adsorbate": {"highest_filled": -5.71}, "with_the_adsorbate_on_the_mesh": {"highest_filled": -5.79, "shares_of_those_on_the_adsorbate": [0.01]}}, "HSE06": {"clean_slab_over_the_whole_zone": {"highest_filled": -7.37}, "free_adsorbate": {"highest_filled": -6.51}, "with_the_adsorbate_on_the_mesh": {"highest_filled": -6.55, "shares_of_those_on_the_adsorbate": [0.0]}}}, "runs_below": "They are those on the slab with its adsorbate, and any that ran out of memory. The references' had like inputs, and are left out with their warnings. The first steps were stopped after six on purpose, which the DFT code can call a failure.", "run_times": ["relaxations with a learned potential, and not DFT (156 atoms): 32 s on one shared H100.", "search for poses with the learned potential PET-MAD-S 1.6.0 and D3 (156 atoms): 995 s on 16 vCPUs (Intel Xeon).", "r²SCAN+rVV10 first steps from several poses in the DFT code, 2 runs (156 atoms): 79 to 305 s each on 8 vCPUs (AMD EPYC).", "r²SCAN+rVV10 relaxation, 3 runs (156 atoms): 106 to 204 s each on 8 vCPUs (AMD EPYC).", "r²SCAN+rVV10 single point, 2 runs (156 atoms): 182 to 536 s each on 8 vCPUs (Intel Xeon).", "rev-vdW-DF2 and RPBE single points (156 atoms): 31 s on 8 vCPUs (AMD EPYC).", "HSE06 single point (156 atoms): 17 s on one H200.", "ωB97M-V single point (156 atoms): 18 s on one H200."]}